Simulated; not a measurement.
{"formula": "LaFe2C3", "space_group": "Cmcm", "property": "Bader charges", "method": {"name": "r²SCAN, with Bader's analysis of the density", "program": "our DFT code", "known_error": "In our tests on over 100 crystals, our DFT code's and VASP's mean charges of an element differed by 0.01 e in the median, and by about 0.3 e at most, in perchlorates, where our DFT code's match a calculation with all the electrons."}, "notes": ["Sites are numbered by element in the order of the structure's list, and are given only where an element's atoms differ by 0.05 e or more.", "A Bader charge is not an oxidation state: in a salt it's usually smaller, and in an alloy it also counts how the atoms share the space.", "Our own script averages the atoms' charges, and gives any maximum of the density on a bond between two like atoms of a non-metal or metalloid to those atoms.", "Electrons between the atoms, as in an electride, count as an atom's unless the density has a maximum there.", "The remaining notes are on the crystal's structure and ground state.", "r²SCAN puts the magnetic metals Cr, Fe and Co too low in energy beside many of their compounds, so one that has been made can seem unstable, most of all where that element is among its competing phases.", "r²SCAN can give a metal moments that are too large, or that the real one lacks, and can choose the wrong order."], "caution": "The crystal's structure or ground state is in some doubt; see the notes after the results.", "values": {"mean_charges_e": {"La": 1.73, "Fe": 0.65, "C": -1.01}, "charges_of_unlike_sites_e": {"C1": -1.23, "C2": -0.9}, "mean_basin_volumes_Å3": {"La": 20.8, "Fe": 10.1, "C": 11.8}}, "structure": {"cell": {"a": 6.511, "b": 9.644, "c": 4.869}, "sites": [["La", "4c", 0, 0.2101, 0.25], ["Fe", "8e", 0.3069, 0, 0], ["C", "4c", 0, 0.575, 0.25], ["C", "8g", 0.1056, 0.9218, 0.25]], "relaxed_in": "r²SCAN", "starting_structure": "a calculated one from the Alexandria database"}, "ground_state": {"method": "r²SCAN", "program": "our DFT code", "energy_above_hull_meV_per_atom": 152, "magnetic_order": "antiferromagnetic"}, "notes_on_the_results": {"notes": ["The remaining notes are on the crystal's structure and ground state.", "In its magnetic order, a distortion strains the crystal by up to 0.4%, which is averaged out in the structure that is given."]}, "run_times": {"this_property": ["Our DFT code, r²SCAN single point with Bader charges (24 atoms, 320 k-points, spin-polarised): 3.2 min on 16 vCPUs (Intel Xeon)."]}}